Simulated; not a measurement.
{"formula": "CaPd6Bi4", "space_group": "P-6m2", "property": "relaxed structure and formation energy", "method": {"name": "r²SCAN", "program": "dft", "known_error": "On compounds other than oxides and halides in our tests, it missed measured formation enthalpies by 0.06 eV per atom and volumes by 1.6% on average. Its competing phases and elements may have used any of our builds. Put on one zero, their energies agreed within 0.13 meV per atom in nine of ten, but about one magnetic run in fifty ended in another state."}, "notes": ["A learned potential took the relaxation's first steps, and DFT finished it. No distortion of lower symmetry was looked for, except any that an order of spins or orbitals brings, so the crystal may be unstable against one.", "The values with spin–orbit coupling rest on a further run, with no atom moved. All the others leave it out. In our tests on four compounds of Pb, formation energies lay 0.12 eV per atom below measured enthalpies on average without the coupling, and 0.03 below with it.", "The hull is built from a list of measured and predicted phases of these elements, in the same method. Most of those were relaxed by a learned potential and then loosely by DFT, which in a few left the potential's cell as it was.", "In our tests the cohesive energies of 22 transition metals missed by 0.4 eV per atom on average, and a compound carries its elements' errors in proportion.", "Without spin–orbit coupling, which lowers free atoms of Tl, Pb, Bi and Po, the cohesive energy is too high.", "The states at the Fermi level are averaged over about 0.1 eV.", "A label such as Pd1 counts that element's sites, in the structure's order.", "The formation energy is relative to fcc Ca, fcc Pd (ferromagnetic in r²SCAN, unlike the real metal; the moments lower that metal by about 10 meV per Pd atom) and rhombohedral Bi.", "Our list of phases has no other structure of this formula, so none was compared."], "values": {"formation_energy_eV_per_atom": -0.339, "energy_above_hull_meV_per_atom": 84, "cohesive_energy_eV_per_atom": 3.59, "band_gap_eV": 0.0, "states_at_fermi_level_per_eV_per_atom": 0.43, "unenhanced_sommerfeld_coefficient_mJ_per_K2_per_mol_of_atoms": 1.02, "density_g_per_cm3": 10.71, "volume_Å3_per_atom": 21.34, "magnetic_order": "none", "formation_energy_with_spin_orbit_eV_per_atom": -0.285, "band_gap_with_spin_orbit_eV": 0.0, "states_at_fermi_level_with_spin_orbit_per_eV_per_atom": 0.48, "dimensions_of_bonding": 3, "is_polar": false, "nearest_neighbours_Å": {"Pd–Bi": 2.69, "Ca–Bi": 3.35}, "neighbours": {"Ca": "6 Bi at 3.35 Å and 6 Pd at 3.55 Å", "Pd1": "5 Bi (1 at 2.85 and 4 at 2.87 Å) and 6 Pd (2 at 2.97 and 4 at 3.30 Å)", "Pd2": "4 Bi (2 at 2.69 and 2 at 2.79 Å), 6 Pd (2 at 3.04 and 4 at 3.30 Å) and 2 Ca at 3.55 Å", "Bi1": "9 Pd (6 at 2.79 and 3 at 2.85 Å) [tricapped trigonal prism]", "Bi2": "6 Pd (2 at 2.69 and 4 at 2.87 Å) and 2 Ca at 3.35 Å"}, "shortest_distances_of_other_pairs_Å": {"Bi–Bi": 3.48}, "lowest_mixture_of_other_formulas": [{"formula": "Pd5Bi2", "space_group": "C2/m", "share_of_atoms": 0.424, "formation_energy_eV_per_atom": -0.256, "structure_is_from": "the Materials Project"}, {"formula": "PdBi", "space_group": "P6_3/mmc", "share_of_atoms": 0.303, "formation_energy_eV_per_atom": -0.298, "structure_is_from": "the Materials Project"}, {"formula": "CaPdBi", "space_group": "Pnma", "share_of_atoms": 0.273, "formation_energy_eV_per_atom": -0.82, "structure_is_from": "the Materials Project"}], "energy_above_that_mixture_meV_per_atom": 84}, "structure": {"cell": {"a": 7.906, "c": 4.338}, "sites": [["Ca", "1a", 0, 0, 0], ["Pd", "3j", 0.5416, 0.4584, 0], ["Pd", "3k", 0.2052, 0.7948, 0.5], ["Bi", "1c", "1/3", "2/3", 0], ["Bi", "3k", 0.8135, 0.1865, 0.5]], "relaxed_in": "r²SCAN", "before_relaxation": {"source": "a guess, made by putting other elements into a known structure and scaling its cell", "space_group": "P-6m2", "cell": {"a": 7.967, "c": 4.294}, "sites": [["Ca", "1a", 0, 0, 0], ["Pd", "3j", 0.5385, 0.4615, 0], ["Pd", "3k", 0.2022, 0.7978, 0.5], ["Bi", "1c", "1/3", "2/3", 0], ["Bi", "3k", 0.8127, 0.1873, 0.5]]}}, "notes_on_the_results": {"notes": ["No lower state came from starting with parallel spins."]}, "run_times": {"relaxation_and_ground_state": ["The learned potential PET-MAD, first guess at the structure, which DFT may not use (11 atoms): 12 s on 4 vCPUs (Intel Xeon).", "r²SCAN single point, 5 runs (11 atoms): from 13 s (200 k-points, light settings) to 34 s (588 k-points) on 4 vCPUs (AMD EPYC), summing to 1.9 min.", "r²SCAN relaxation, 2 runs (11 atoms, 4 steps): 9 s (225 k-points) and 21 s (588 k-points) on 16 vCPUs (AMD EPYC).", "r²SCAN single point with band energies (11 atoms, 225 k-points, bands at 116 k-points): 19 s on 16 vCPUs (AMD EPYC).", "r²SCAN single point with density of states (11 atoms, 112 k-points, 896-point k-mesh for the density of states): 30 s on 4 vCPUs (AMD EPYC).", "r²SCAN+SOC single point with density of states (11 atoms, 112 k-points, 896-point k-mesh for the density of states): 33 s on 16 vCPUs (AMD EPYC).", "Together these used 32 vCPU-minutes."]}}